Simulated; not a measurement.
{"material": "amorphous SiO₂/largely crystalline HfO₂ with an oxide layer of 50% W and 50% Yb, at 10.9×10¹⁴ cations/cm²", "family": "thinner and thicker dipole layers between amorphous silica and largely crystalline hafnia", "design": {"dopant": "Yb", "codopant": "W", "share": 50, "cations": 12}, "added_cations_1e14_per_cm2": {"W": 5.44, "Yb": 5.44}, "method": "Learned potentials made this structure. NEP89 quenched the two films, and PET-MAD relaxed them, and then, with every mass set to 25 u, melted the middle of the stack at 5000 K, held it at 3200 K for 4.5 ps, cooled it to 1400 K in 9 ps and then to 100 K, and relaxed it. r²SCAN in VASP at 420 eV (PAW, Γ point, dipole correction) then relaxed it for up to 12 steps, towards 0.12 eV/Å. Atoms tagged 0 stayed where the potentials put them, and those tagged 2 moved as one body. A threshold shift is the vacuum step of a blank, which is the same stack with a layer of HfO₂, less this stack's. The learned potential is poor for open 4f shells, so it melted Lu in place of Yb, and only the DFT relaxation tells the two apart. There Yb is trivalent, with its 4f electrons held in the core, so their levels are left out of the gap. Our DFT code has no PAW file of Eu, Gd or Yb with 4f in the core, so VASP calculated these cells. The undoped ones are our DFT code's. The blank's layer has as many cations as this one. What HSE06 adds to the blank is taken from a blank with eight. No cell was tested for whether bonds still join the silica to the hafnia.", "check_against_measurements": "At this dose the method failed its check. With La, Al and Y, mean shifts from the blank were 0.37 V off, where predicting no shift gives 0.29, though the three came out in the measured order. From the stack with no layer, which wasn't the check's zero, they were 0.20 V off. The measured values were interpolated or scaled from other doses, and the other elements and quantities are unchecked at this one. No measured shift was compared for W. No measured shift was compared for Yb.", "limits": "There is no silicon channel, gate metal or fixed charge, and the layer was put at the interface by hand. The potentials have no explicit long-range electrostatics. PET-MAD's energies favour large dipoles more than r²SCAN's do, so it probably exaggerates differences between layers. The slab's free faces can set its gap. The melt's height is fixed by an assumed volume for each oxide, which the added thickness mostly repeats.", "note": "This is one small glass. Its step scatters from glass to glass by 0.6 to 1.2 V, depending on the layer, so only the mean of many is a prediction. A state's shares are of its weight inside VASP's PAW spheres, and another division would give other shares.", "zero_of_the_shifts": "The blank only adds HfO₂ to HfO₂, which should shift nothing, yet its vacuum step lies 0.41 ± 0.05 V from that of the stack with no layer, for an unknown cause. So the zero of these shifts is unsure by about that much, and those from the blank were mostly more negative than the measured ones. This layer's mean shift is negative from the blank and positive from the stack with no layer, so the calculation doesn't show which way it moves a threshold.", "threshold_shift_of_all_cells_V": {"mean": -0.281, "standard_error": 0.092, "cells": 128, "mean_from_the_stack_with_no_layer": 0.129}, "r2SCAN": {"vacuum_step_hafnia_less_silica_eV": -1.666, "slab_gap_eV": 2.496, "highest_filled_state_shares": {"O": 0.88, "Si": 0.0, "Hf": 0.09, "W": 0.01, "Yb": 0.03}, "lowest_empty_state_shares": {"O": 0.19, "Si": 0.0, "Hf": 0.0, "W": 0.79, "Yb": 0.01}, "threshold_shift_V": -0.138, "largest_force_left_eV_per_angstrom": 0.209, "dopants": {"W": {"effective_coordination_number": 4.79, "oxygen_bond_angstrom": 1.857, "share_of_its_oxygens_on_Si": 0.17, "share_of_its_oxygens_on_Hf": 0.48}, "Yb": {"effective_coordination_number": 5.06, "oxygen_bond_angstrom": 2.173, "share_of_its_oxygens_on_Si": 0.44, "share_of_its_oxygens_on_Hf": 0.28}}, "Si_O_Si_bridges": 41, "oxygens_on_one_Si": 14, "O_O_bonds": 0}, "structure_from_the_learned_potentials": {"cell_angstrom": [10.5, 10.5, 32.0], "elements": "O O Si O O O O O O Si Si O Si Si Si O O O Si O O O Si O O O Si Si O O Si O O O Si O Si O O Si O O O O O Si O Si O Si Si O O Si Si Si O O O O O Si O O O O Si Si O O O O Hf Hf O Hf O O Hf O Hf O O Hf Hf O Hf O Hf O O O O O O Hf O O O O O Hf O Hf O O Hf Hf O O Hf O O O O O O O O O Hf O O O O Hf O O Hf Hf Hf O O Hf O Hf Hf O O O O O Hf O O O O O W O O W Yb O O O O W O O Yb Yb O O W W O O O O O W Yb O O Yb O Yb O O O O O", "tags": "100001000111110101000100000111101001000111011101100111001001000100101010111212121111222121222211111122111121212122212122121122121111222222221122111111111111111111111111111111111111111", "positions_angstrom": [[5.239, 4.549, 10.331], [2.27, 1.735, 8.558], [4.449, 5.534, 6.36], [8.019, 7.15, 5.367], [8.524, 3.012, 6.592], [0.538, 4.201, 10.612], [5.318, 6.712, 5.619], [0.569, 9.319, 8.807], [6.514, 10.289, 7.858], [2.992, 0.762, 9.702], [2.193, 10.363, 12.408], [5.804, 9.014, 9.903], [9.56, 6.637, 11.58], [0.161, 10.037, 16.572], [6.81, 8.898, 8.675], [4.464, 7.546, 13.926], [5.598, 1.404, 5.994], [8.332, 9.012, 9.272], [6.651, 0.181, 6.259], [6.735, 7.722, 7.565], [9.37, 0.597, 8.011], [9.094, 0.167, 20.849], [8.494, 4.187, 7.704], [1.124, 5.967, 8.483], [9.398, 8.479, 7.058], [2.342, 7.92, 7.336], [1.857, 1.486, 6.97], [9.433, 4.009, 10.328], [4.506, 0.896, 10.352], [0.581, 6.768, 10.934], [7.552, 1.886, 12.05], [7.057, 4.287, 8.405], [1.276, 3.768, 13.519], [2.818, 5.676, 6.266], [5.484, 4.293, 8.749], [3.167, 0.81, 13.308], [4.62, 2.615, 6.492], [8.17, 0.663, 5.823], [8.886, 5.684, 7.288], [5.645, 10.325, 10.866], [1.991, 0.603, 10.968], [6.874, 0.931, 15.32], [1.88, 10.378, 6.738], [5.231, 9.507, 12.233], [6.26, 2.412, 12.81], [1.245, 5.583, 10.058], [4.791, 5.529, 7.955], [2.774, 4.315, 13.778], [7.05, 0.627, 11.087], [1.972, 9.331, 7.971], [1.638, 6.504, 7.016], [8.573, 2.916, 11.219], [3.365, 3.107, 14.672], [4.258, 8.207, 12.437], [9.27, 1.555, 6.688], [6.573, 7.714, 5.945], [2.819, 5.429, 10.267], [0.367, 1.914, 6.411], [4.869, 4.063, 5.76], [4.56, 6.932, 11.48], [4.868, 2.918, 8.094], [9.285, 6.987, 6.406], [3.149, 9.836, 8.963], [8.545, 1.152, 13.21], [9.59, 3.572, 8.732], [6.321, 9.27, 5.473], [4.128, 5.391, 11.172], [9.541, 9.507, 8.314], [9.563, 10.402, 15.425], [3.066, 2.214, 6.172], [3.778, 4.601, 12.542], [0.346, 6.641, 6.014], [5.078, 4.568, 22.501], [8.379, 4.282, 22.49], [10.258, 0.481, 23.016], [3.139, 0.757, 25.096], [6.662, 0.487, 22.829], [8.388, 9.849, 24.617], [4.874, 9.567, 22.536], [6.637, 7.444, 26.63], [6.436, 1.903, 21.364], [6.463, 3.695, 17.958], [10.057, 5.715, 23.011], [0.12, 4.871, 19.358], [10.138, 6.005, 25.107], [3.134, 4.631, 26.58], [8.392, 3.34, 26.203], [6.606, 3.272, 22.987], [4.89, 8.592, 26.201], [10.109, 8.452, 22.613], [1.39, 7.121, 24.814], [4.887, 1.875, 24.81], [4.889, 7.123, 24.812], [3.136, 9.881, 26.564], [7.844, 8.473, 20.549], [8.482, 9.471, 22.419], [8.882, 5.068, 20.563], [10.17, 3.274, 22.814], [1.422, 0.509, 20.8], [6.774, 1.166, 19.434], [10.137, 7.443, 26.63], [3.139, 6.004, 25.107], [3.052, 0.463, 22.857], [1.173, 4.643, 22.59], [0.244, 2.82, 19.607], [8.383, 2.5, 21.378], [6.638, 6.007, 25.104], [6.341, 1.694, 17.49], [10.142, 2.19, 26.623], [1.376, 5.016, 17.727], [8.389, 8.595, 26.202], [3.103, 5.555, 22.94], [8.394, 4.599, 24.624], [1.393, 1.875, 24.805], [1.384, 9.846, 24.616], [2.661, 5.735, 14.613], [6.641, 9.887, 26.573], [6.592, 8.45, 22.735], [4.894, 9.848, 24.618], [10.143, 4.633, 26.581], [10.245, 1.78, 21.475], [3.138, 2.187, 26.63], [1.745, 8.349, 20.77], [10.103, 10.255, 18.1], [4.884, 4.597, 24.624], [4.888, 3.34, 26.205], [6.755, 5.821, 22.746], [6.639, 4.634, 26.575], [1.312, 9.43, 22.41], [3.07, 7.053, 21.339], [6.406, 7.18, 21.122], [3.135, 8.354, 22.902], [8.387, 7.124, 24.812], [10.14, 0.756, 25.097], [6.638, 2.193, 26.626], [1.389, 8.59, 26.201], [6.638, 0.758, 25.098], [3.141, 7.441, 26.633], [10.138, 9.885, 26.572], [8.39, 1.874, 24.81], [4.744, 0.485, 21.054], [1.948, 2.805, 21.862], [1.391, 3.339, 26.203], [1.389, 4.595, 24.622], [5.464, 7.807, 16.29], [4.75, 8.296, 20.892], [7.481, 8.878, 14.54], [8.057, 3.463, 14.73], [7.423, 4.725, 19.093], [6.772, 9.968, 17.38], [2.855, 7.042, 16.866], [3.14, 1.551, 21.187], [1.685, 1.687, 14.603], [4.991, 5.242, 15.814], [0.699, 8.518, 16.422], [8.963, 4.628, 18.107], [6.571, 3.988, 20.567], [4.083, 6.637, 15.526], [0.004, 6.959, 18.552], [1.411, 0.62, 16.533], [9.255, 9.594, 13.297], [9.969, 4.559, 14.396], [9.047, 8.13, 11.865], [4.722, 1.741, 16.541], [8.584, 1.856, 15.242], [0.929, 6.698, 17.066], [8.397, 1.92, 17.036], [10.347, 6.069, 15.827], [4.464, 2.845, 21.624], [8.818, 5.529, 10.536], [4.805, 10.014, 14.954], [6.244, 9.367, 15.703], [1.215, 1.208, 18.654], [4.75, 5.837, 20.976], [10.32, 2.463, 15.222], [4.948, 1.68, 14.328], [6.8, 6.379, 19.101], [8.184, 9.967, 19.118], [1.497, 5.51, 20.764], [3.119, 1.77, 19.405], [9.55, 5.855, 12.978], [2.764, 8.831, 12.274], [0.796, 10.426, 13.241]]}, "structure_after_r2SCAN": {"cell_angstrom": [10.5, 10.5, 32.0], "elements": "O O Si O O O O O O Si Si O Si Si Si O O O Si O O O Si O O O Si Si O O Si O O O Si O Si O O Si O O O O O Si O Si O Si Si O O Si Si Si O O O O O Si O O O O Si Si O O O O Hf Hf O Hf O O Hf O Hf O O Hf Hf O Hf O Hf O O O O O O Hf O O O O O Hf O Hf O O Hf Hf O O Hf O O O O O O O O O Hf O O O O Hf O O Hf Hf Hf O O Hf O Hf Hf O O O O O Hf O O O O O W O O W Yb O O O O W O O Yb Yb O O W W O O O O O W Yb O O Yb O Yb O O O O O", "tags": "100001000111110101000100000111101001000111011101100111001001000100101010111212121111222121222211111122111121212122212122121122121111222222221122111111111111111111111111111111111111111", "positions_angstrom": [[5.274, 4.588, 10.329], [2.27, 1.735, 8.558], [4.449, 5.534, 6.36], [8.019, 7.15, 5.367], [8.524, 3.012, 6.592], [0.612, 4.246, 10.587], [5.318, 6.712, 5.619], [0.569, 9.319, 8.807], [6.514, 10.289, 7.858], [3.054, 0.777, 9.685], [2.404, 10.45, 12.468], [5.837, 9.067, 9.919], [9.639, 6.696, 11.59], [0.531, 10.297, 16.551], [6.81, 8.898, 8.675], [4.813, 7.655, 13.933], [5.598, 1.404, 5.994], [8.336, 9.002, 9.27], [6.651, 0.181, 6.259], [6.735, 7.722, 7.565], [9.37, 0.597, 8.011], [9.498, 0.542, 20.838], [8.494, 4.187, 7.704], [1.124, 5.967, 8.483], [9.398, 8.479, 7.058], [2.342, 7.92, 7.336], [1.857, 1.486, 6.97], [9.504, 4.073, 10.315], [4.59, 0.937, 10.282], [0.663, 6.817, 10.959], [7.687, 1.952, 12.054], [7.057, 4.287, 8.405], [1.483, 4.054, 13.619], [2.818, 5.676, 6.266], [5.484, 4.293, 8.749], [3.379, 0.937, 13.322], [4.62, 2.615, 6.492], [8.17, 0.663, 5.823], [8.886, 5.684, 7.288], [5.754, 10.419, 10.843], [2.131, 0.634, 11.009], [7.122, 1.054, 15.316], [1.88, 10.378, 6.738], [5.41, 9.623, 12.242], [6.421, 2.476, 12.857], [1.317, 5.639, 10.064], [4.791, 5.529, 7.955], [3.002, 4.535, 13.879], [7.15, 0.739, 11.052], [1.972, 9.331, 7.971], [1.638, 6.504, 7.016], [8.666, 2.99, 11.221], [3.573, 3.261, 14.697], [4.474, 8.301, 12.46], [9.27, 1.555, 6.688], [6.573, 7.714, 5.945], [2.89, 5.531, 10.298], [0.367, 1.914, 6.411], [4.869, 4.063, 5.76], [4.686, 7.041, 11.46], [4.868, 2.918, 8.094], [9.285, 6.987, 6.406], [3.149, 9.836, 8.963], [8.729, 1.244, 13.199], [9.59, 3.572, 8.732], [6.321, 9.27, 5.473], [4.224, 5.503, 11.174], [9.541, 9.507, 8.314], [9.852, 10.583, 15.454], [3.066, 2.214, 6.172], [3.933, 4.783, 12.588], [0.346, 6.641, 6.014], [5.535, 4.936, 22.462], [8.839, 4.658, 22.464], [10.713, 0.864, 22.975], [3.586, 1.134, 25.046], [7.096, 0.854, 22.809], [8.836, 10.226, 24.568], [5.308, 9.926, 22.504], [7.085, 7.821, 26.581], [6.881, 2.276, 21.369], [6.864, 3.987, 17.949], [10.508, 6.077, 22.969], [0.544, 5.179, 19.314], [10.586, 6.382, 25.058], [3.582, 5.007, 26.531], [8.839, 3.717, 26.154], [7.061, 3.659, 22.964], [5.337, 8.968, 26.152], [10.532, 8.84, 22.606], [1.837, 7.498, 24.765], [5.335, 2.252, 24.761], [5.336, 7.5, 24.763], [3.584, 10.258, 26.514], [8.273, 8.847, 20.53], [8.907, 9.839, 22.391], [9.303, 5.395, 20.514], [10.62, 3.647, 22.745], [1.862, 0.856, 20.773], [7.183, 1.509, 19.466], [10.584, 7.82, 26.58], [3.586, 6.381, 25.058], [3.49, 0.829, 22.838], [1.622, 5.009, 22.546], [0.675, 3.124, 19.569], [8.812, 2.886, 21.356], [7.085, 6.384, 25.055], [6.67, 1.997, 17.568], [10.59, 2.567, 26.574], [1.714, 5.224, 17.639], [8.836, 8.971, 26.152], [3.538, 5.936, 22.898], [8.841, 4.976, 24.575], [1.84, 2.251, 24.756], [1.832, 10.223, 24.567], [2.983, 5.927, 14.755], [7.088, 10.263, 26.524], [7.014, 8.816, 22.705], [5.342, 10.224, 24.568], [10.591, 5.01, 26.532], [10.659, 2.139, 21.429], [3.586, 2.564, 26.581], [2.155, 8.69, 20.781], [10.544, 10.547, 18.099], [5.332, 4.974, 24.575], [5.336, 3.717, 26.156], [7.209, 6.193, 22.696], [7.087, 5.01, 26.526], [1.736, 9.796, 22.39], [3.518, 7.429, 21.318], [6.839, 7.558, 21.09], [3.582, 8.726, 22.874], [8.835, 7.5, 24.763], [10.588, 1.132, 25.048], [7.086, 2.57, 26.577], [1.836, 8.967, 26.152], [7.086, 1.135, 25.049], [3.589, 7.818, 26.584], [10.586, 10.261, 26.523], [8.838, 2.251, 24.761], [5.171, 0.845, 21.029], [2.384, 3.184, 21.828], [1.839, 3.716, 26.154], [1.836, 4.972, 24.572], [5.828, 7.977, 16.386], [5.185, 8.672, 20.867], [7.765, 9.028, 14.604], [8.214, 3.621, 14.782], [7.838, 5.048, 19.074], [7.087, 10.215, 17.462], [3.279, 7.271, 16.938], [3.569, 1.913, 21.167], [1.864, 1.92, 14.499], [5.406, 5.382, 15.811], [1.129, 8.801, 16.402], [9.381, 4.908, 18.072], [6.956, 4.338, 20.552], [4.501, 6.804, 15.576], [0.436, 7.22, 18.501], [1.731, 0.931, 16.452], [9.484, 9.686, 13.331], [10.147, 4.778, 14.502], [9.18, 8.205, 11.929], [5.061, 1.962, 16.612], [8.794, 1.996, 15.21], [1.348, 6.947, 16.99], [8.693, 2.054, 17.034], [10.707, 6.399, 15.733], [4.906, 3.205, 21.634], [8.909, 5.607, 10.512], [5.064, 10.144, 15.022], [6.552, 9.583, 15.786], [1.673, 1.53, 18.594], [5.197, 6.223, 20.97], [10.512, 2.661, 15.152], [5.138, 1.799, 14.412], [7.219, 6.718, 19.078], [8.628, 10.339, 19.097], [1.909, 5.831, 20.707], [3.543, 2.152, 19.373], [9.598, 5.871, 12.965], [2.964, 8.913, 12.387], [1.005, 10.547, 13.292]]}, "run_times": ["melt and quench of 2 cells with the learned potential PET-MAD, 64 runs (183 atoms): 2,363 to 5,221 s each on 4 vCPUs (AMD EPYC, Intel Xeon).", "r²SCAN relaxation in VASP, 128 runs (183 atoms): 1,918 to 6,652 s each on 16 vCPUs (AMD EPYC, Intel Xeon).", "HSE06 single point in VASP, 4 runs (183 atoms): 1,917 to 3,871 s each on 16 vCPUs (AMD EPYC)."]}